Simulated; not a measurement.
{"formula": "Gd4Zn3Si5", "space_group": "Pmm2", "property": "electric field gradients and quadrupole couplings", "method": {"name": "r²SCAN", "program": "dft", "known_error": "In our tests on 74 crystals, none a known magnet or with a U, 83 quadrupole couplings lay typically 10% from the measured ones, but small ones can be far off, and in four salts with nearly degenerate d orbitals Fe's Mössbauer splittings were mostly 1.6 to 3 times too large."}, "notes": ["The gradients are for atoms at rest. Vzz is the tensor's principal value of largest size. A coupling is the size of eQVzz/h, for the isotope's tabulated quadrupole moment Q (Stone, IAEA, INDC(NDS)-0833, 2021). A site's number counts its element's sites in the structure's order.", "Spin–orbit coupling is left out, which can move the gradients at and beside Gd. In our tests it moved some heavy elements' by next to nothing, and Bi's in Bi₂Se₃ by over half.", "The gradient at Gd1 and Gd2 is less sure than the known error says: in our tests on three metals, Gd's was 0.4 to 1.6 times the measured one.", "The gradients are those of the magnetic state, whose order, uneven filling of the orbitals or slight distortion can give a site a gradient or an asymmetry that the structure's symmetry forbids. Where it makes a site's atoms differ, the largest is given. An NQR line leaves out the hyperfine field of that order, which would split it.", "The remaining notes are on the crystal's structure and ground state.", "r²SCAN can choose the wrong magnetic order in a metal."], "caution": "Some of these results are doubtful; see the notes after them.", "structure": {"cell": {"a": 4.087, "b": 8.186, "c": 7.047}, "sites": [["Gd", "2g", 0, 0.2531, 0], ["Gd", "2h", 0.5, 0.2502, 0.4876], ["Zn", "1a", 0, 0, 0.3274], ["Zn", "1b", 0, 0.5, 0.6628], ["Zn", "1c", 0.5, 0, 0.8267], ["Si", "1a", 0, 0, 0.6614], ["Si", "1b", 0, 0.5, 0.3295], ["Si", "1c", 0.5, 0, 0.1595], ["Si", "1d", 0.5, 0.5, 0.1598], ["Si", "1d", 0.5, 0.5, 0.8258]], "relaxed_in": "r²SCAN", "starting_structure": "a guess, made by putting other elements into another crystal's structure, and relaxing or resizing it with learned potentials"}, "values": {"sites": {"Gd1": {"Vzz_1e21_V_per_m2": -2.35, "asymmetry": 0.74, "isotope": "155Gd", "quadrupole_coupling_size_MHz": 72.0, "highest_NQR_line_MHz": 39.2}, "Gd2": {"Vzz_1e21_V_per_m2": 2.04, "asymmetry": 0.56, "isotope": "155Gd", "quadrupole_coupling_size_MHz": 62.7, "highest_NQR_line_MHz": 32.9}, "Zn1": {"Vzz_1e21_V_per_m2": 2.63, "asymmetry": 0.12, "Vzz_axis": "along b", "isotope": "67Zn", "quadrupole_coupling_size_MHz": 7.75, "highest_NQR_line_MHz": 2.32}, "Zn2": {"Vzz_1e21_V_per_m2": 1.52, "asymmetry": 0.81, "Vzz_axis": "along b", "isotope": "67Zn", "quadrupole_coupling_size_MHz": 4.49, "highest_NQR_line_MHz": 1.23}, "Zn3": {"Vzz_1e21_V_per_m2": 4.63, "asymmetry": 0.01, "Vzz_axis": "along b", "isotope": "67Zn", "quadrupole_coupling_size_MHz": 13.7, "highest_NQR_line_MHz": 4.1}, "Si1": {"Vzz_1e21_V_per_m2": 0.33, "asymmetry": 0.58}, "Si2": {"Vzz_1e21_V_per_m2": 2.85, "asymmetry": 0.72}, "Si3": {"Vzz_1e21_V_per_m2": -0.31, "asymmetry": 0.03}, "Si4": {"Vzz_1e21_V_per_m2": -2.58, "asymmetry": 0.43}, "Si5": {"Vzz_1e21_V_per_m2": 2.37, "asymmetry": 0.01}}}, "ground_state": {"method": "r²SCAN", "program": "dft", "energy_above_hull_meV_per_atom": 0, "magnetic_order": "antiferromagnetic"}, "notes_on_the_results": {"notes": ["At Gd1, Gd2, Si1, Si2, Si3, Si4 and Si5, a coarser mesh of k-points may change the gradient by up to a quarter, or by 0.04 × 10²¹ V/m² where it is small.", "Where the asymmetry is near 1, Vzz's sign and axis say little."]}, "run_times": {"this_property": ["r²SCAN single point with electric field gradients, 2 runs (24 atoms, spin-polarised): 5.4 min (192 k-points) and 6.5 min (384 k-points) on 16 vCPUs (Intel Xeon)."]}}